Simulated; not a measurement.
{"formula": "Cs6H5Br", "space_group": "C2/m", "property": "band gap", "method": {"name": "HSE06, without phonons or spin–orbit coupling, but for the values that name the coupling", "program": "dft", "known_error": "In our tests on 150 semiconductors to which it gave 1 to 4 eV, HSE06 missed the measured gap by 0.3 eV on average, and was up to about 1 eV too narrow in ionic ones."}, "notes": ["Coordinates of k are in the reciprocal axes of the conventional cell."], "structure": {"cell": {"a": 7.977, "b": 13.787, "c": 7.945, "beta": 109.69}, "sites": [["Cs", "4i", 0.2328, 0, 0.7708], ["Cs", "8j", 0.2296, 0.1806, 0.2404], ["H", "2a", 0, 0, 0], ["H", "4g", 0, 0.3388, 0], ["H", "4h", 0, 0.1688, 0.5], ["Br", "2d", 0, 0.5, 0.5]], "relaxed_in": "r²SCAN+rVV10", "starting_structure": "a calculated one from the Alexandria database"}, "values": {"band_gap_eV": 3.82, "gap_type": "direct", "valence_top_at": "Γ", "conduction_bottom_at": "Γ", "least_direct_gap_eV": 3.82, "band_gap_with_spin_orbit_eV": 3.82}, "ground_state": {"method": "r²SCAN+rVV10", "program": "dft", "energy_above_hull_meV_per_atom": 30, "band_gap_eV": 3.15, "magnetic_order": "none"}, "notes_on_the_results": {"notes": ["The conduction bands are as low at the zone-boundary point k = (0, 1, 0), to within 0.01 eV.", "Spin–orbit coupling doesn't change the gap in r²SCAN on this structure, and so is taken not to change HSE06's."]}, "run_times": {"this_property": ["HSE06 single point with band energies (12 atoms, 18 k-points, bands at 5 k-points): 13 s on 16 vCPUs (Intel Xeon).", "r²SCAN single point, 2 runs (12 atoms): 5 s (3×3×3 k-mesh) and 13 s (96 k-points) on 4 vCPUs (Intel Xeon).", "r²SCAN single point with band energies (12 atoms, 3×3×3 k-mesh, bands at 80 k-points): 6 s on 16 vCPUs (Intel Xeon).", "r²SCAN single point with band energies (12 atoms, 3×3×3 k-mesh, bands at 37 k-points): 14 s on 4 vCPUs (Intel Xeon).", "r²SCAN+SOC single point with band energies (12 atoms, 3×3×3 k-mesh, with a search for the band edges over many further k-points): 7 s on 16 vCPUs (Intel Xeon).", "Together these used 9.1 vCPU-minutes.", "Of these, the runs added for a study of the band edges with spin–orbit coupling (methods run: r²SCAN, r²SCAN+SOC) used 5.6 vCPU-minutes.", "A calculation may also rest on runs that weren't added for it."]}}